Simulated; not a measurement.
{"formula": "OsO2", "space_group": "P4_2/mnm", "property": "relaxed structure and ground state", "method": {"name": "HSEsol", "program": "dft", "in_general": "The crystal is relaxed with density functional theory in a plane-wave PAW code, using HSEsol, a hybrid of PBEsol with a quarter of exact exchange at short range, with spin. DFT starts from a learned potential's guess (PET-MAD or PET-OMat) where that lies near the starting structure, and from the starting structure too where the guess goes far. A few collinear magnetic orders are tried wherever a moment survives, and the relaxation keeps the starting symmetry unless such an order lowers it. All this is at 0 K, for perfectly ordered crystals, without zero-point energy, spin–orbit coupling, a Hubbard U or long-range dispersion forces. Here r²SCAN relaxes each crystal first and searches its magnetic orders. HSEsol then relaxes it again on a coarser k-mesh, and its energy is corrected to the usual mesh by the change that r²SCAN shows between the two. In HSE06, where we tested it, that leaves an error of about 2 meV per atom in an insulator, and up to 20 in a metal. Where both functionals give a crystal no moments and a gap of over 0.15 eV, and r²SCAN shows that the coarser mesh displaces its structure, that is corrected in the same way.", "caveats": ["HSEsol keeps HSE06's screening length, which HSE06's authors chose partly by its agreement with 13 solids' measured band gaps, and this crystal may have been among them."]}, "caution": "Some of these results are doubtful; see the notes after them.", "values": {"volume_Å3_per_atom": 10.49, "density_g_per_cm3": 11.73, "formation_energy_eV_per_atom": -0.971, "band_gap_eV": 0.23, "magnetic_order": "antiferromagnetic", "net_spin_moment_μB_per_formula_unit": 0.0, "largest_atomic_spin_moment_μB": 0.83}, "structure": {"cell": {"a": 4.466, "c": 3.155}, "sites": [["Os", "2a", 0, 0, 0], ["O", "4f", 0.3067, 0.3067, 0]], "relaxed_in": "HSEsol", "starting_structure": "a measured one from the Crystallography Open Database", "before_relaxation": {"space_group": "P4_2/mnm", "cell": {"a": 4.5, "c": 3.184}, "sites": [["Os", "2a", 0, 0, 0], ["O", "4f", 0.3081, 0.3081, 0]]}}, "measured": ["Measured at an unlisted temperature: a = 4.500 Å and c = 3.184 Å (Baur and Khan, Acta Crystallographica B, 1971; COD 9007542). The relaxed volume is 2.4% smaller. In the measured cell, the relaxed fractional coordinates put every atom within 0.01 Å of its measured place."], "notes_on_the_results": {"notes": ["Relaxed OsO₂: space group P4_2/mnm, 6 atoms in the primitive cell, 10.49 Å³ per atom, 11.73 g/cm³", "Neighbours: Os has 6 O (2 at 1.94 and 4 at 1.99 Å) [OsO₆ octahedron, angles 75 to 105°]. O has 3 Os (1 at 1.94 and 2 at 1.99 Å). The shortest Os–Os distance is 3.15 Å.", "Formation energy: −0.971 eV per atom, from hcp Os (space group P6_3/mmc) and O₂ molecules.", "Magnetism: antiferromagnetic, with no net moment. Spins are parallel out to 3.15 Å, and opposed in all of the Os–Os pairs at 3.53 Å and in none at 4.47 Å. The spins form alternating (100) layers, 2.2 Å apart. The moments within atomic spheres, whose radii are about 0.4 of each atom's shortest bond and so grow with it, are Os ±0.83 μB. r²SCAN's lowest order has no gap, and this order is the lowest with opposed spins that a search in r²SCAN with a U found. HSEsol didn't give both parallel and opposed spins in states that can be compared, so no energy between orders is given.", "The d or f electrons can settle in several states. Started from orbitals that a U had ordered, they end 51 meV per atom lower than from the usual start, before HSEsol moves any atom, and that state is given. The U itself isn't in the result.", "HSEsol began from r²SCAN's result, and ran on a coarser k-mesh. r²SCAN makes this crystal a metal, unlike HSEsol, so it can't correct the energy for that mesh, which may leave it off by a few meV per atom.", "r²SCAN had relaxed the crystal to 10.62 Å³ per atom.", "Band gap (HSEsol): 0.23 eV on the run's own k-mesh. The search for edges between its points didn't find this state of the orbitals again, so the gap may be smaller."], "on_the_method": {"caveats": ["The search for edges between its points didn't find this state of the orbitals again, so the gap may be smaller."]}}, "run_times": {"this_calculation": ["r²SCAN single point, 19 runs: from 3 s (6 atoms, 300 k-points, light settings) to 16 s (6 atoms, 1,408 k-points, spin-polarised) on 4 vCPUs (AMD EPYC), summing to 2.0 min.", "r²SCAN single point (12 atoms, 192 k-points, spin-polarised, light settings): 7 s on 16 vCPUs (AMD EPYC).", "r²SCAN relaxation (6 atoms, 588 k-points, 6 steps): 9 s on 4 vCPUs (AMD EPYC).", "r²SCAN relaxation, 2 runs (6 atoms, 588 k-points, spin-polarised, 2 steps): 4 to 7 s each on 16 vCPUs (AMD EPYC).", "r²SCAN+U single point, 20 runs: from 3 s (6 atoms, 300 k-points, light settings) to 9 s (6 atoms, 1,408 k-points, spin-polarised) on 4 vCPUs (AMD EPYC), summing to 1.8 min.", "r²SCAN+U single point, 2 runs (spin-polarised, light settings): 6 s (12 atoms, 192 k-points) and 16 s (24 atoms, 128 k-points) on 16 vCPUs.", "r²SCAN+U search for the lowest filling of the orbitals, 2 runs (6 atoms, 54 k-points, spin-polarised, light settings): 2 to 30 s each on 4 vCPUs (AMD EPYC).", "HSEsol single point, 7 runs (6 atoms, 250 k-points): from 13 s to 2.9 min (spin-polarised) on 16 vCPUs (Intel Xeon), summing to 7.5 min.", "PBEsol+U single point, 10 runs (6 atoms, 54 k-points, spin-polarised): 3 to 4 s each on 4 vCPUs (AMD EPYC), summing to 31 s.", "PBEsol+U search for the lowest filling of the orbitals, 2 runs (6 atoms, 54 k-points, spin-polarised, light settings): 5 to 16 s each on 4 vCPUs (AMD EPYC).", "HSEsol single point, with its SCF unconverged, 2 runs (6 atoms, 250 k-points, spin-polarised): 20 to 22 s each on 16 vCPUs.", "HSEsol relaxation, 2 runs (6 atoms, 250 k-points): 84 s (6 steps) and 2.9 min (spin-polarised, 4 steps) on 16 vCPUs.", "r²SCAN single point with band energies (6 atoms, 686 k-points, bands at 328 k-points): 6 s on 4 vCPUs (AMD EPYC).", "HSEsol single point with band energies (6 atoms, 250 k-points, bands at 4 k-points): 28 s on 16 vCPUs (Intel Xeon).", "Together these used 4.0 vCPU-hours."]}}